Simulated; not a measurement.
{"formula": "KCe2Br7", "space_group": "Cmmm", "property": "magnetic ground state among collinear orders", "method": {"name": "r²SCAN+U (U = 1 eV on Ce)", "program": "dft", "known_error": "On oxides and halides of Ce and uranium we have tested it on only two measured magnets, which are too few to give its error."}, "notes": ["The moments are spins alone, and a site's is that within a sphere whose radius is about 0.4 of its atom's shortest bond.", "The electrons with a U may settle in several states, and this is the lowest that a search found in this cell. The moment on Ce is the spin alone, without the orbital moment, which opposes the spin and is usually larger.", "In our tests on UO₂, CeO₂ and CeF₃, the gap in r²SCAN+U was about 1 to 3 eV too narrow (against the measured gaps in Chen and Kaltsoyannis, J. Phys. Chem. C 126, 11426, 2022; Lukens et al., Chemical Science, 2023; and Itoh et al., Journal of Luminescence, 2009)."], "caution": "Some of these results are doubtful; see the notes after them.", "structure": {"cell": {"a": 9.311, "b": 14.723, "c": 5.795}, "sites": [["K", "2a", 0, 0, 0], ["Ce", "4j", 0, 0.3002, 0.5], ["Br", "2c", 0.5, 0, 0.5], ["Br", "4i", 0, 0.2826, 0], ["Br", "8q", 0.1883, 0.1354, 0.5]], "relaxed_in": "r²SCAN+U (U = 1 eV on Ce)", "starting_structure": "a calculated one from the Alexandria database"}, "values": {"magnetic_order": "antiferromagnetic", "kind_of_order_is_decided_in_this_method": false, "net_moment_μB_per_formula_unit": 0.0, "site_moments_μB": {"Ce": [1.0, -1.0]}, "list_of_orders": [{"order": "the ground state's order (spins opposed in all of the Ce–Ce pairs at 4.88 Å, all at 5.80 Å and all at 5.88 Å)", "energy_meV_per_magnetic_atom": -0.4}, {"order": "spins opposed in half of the Ce–Ce pairs at 4.88 Å, all at 5.80 Å and all at 5.88 Å", "energy_meV_per_magnetic_atom": -0.4}, {"order": "spins opposed in all of the Ce–Ce pairs at 4.88 Å, all at 5.80 Å and none at 5.88 Å", "energy_meV_per_magnetic_atom": -0.3}, {"order": "spins opposed in half of the Ce–Ce pairs at 4.88 Å, all at 5.80 Å and none at 5.88 Å", "energy_meV_per_magnetic_atom": -0.3}, {"order": "parallel spins", "energy_meV_per_magnetic_atom": 0}]}, "ground_state": {"method": "r²SCAN+U", "program": "dft", "energy_above_hull_meV_per_atom": 70}, "notes_on_the_results": {"notes": ["By their coarse meshes of k-points, the list's energies can be several meV off.", "The lowest orders that were compared lie within 1 meV per magnetic atom of each other, so in this method the crystal would order only below about 10 K, if at all, unless other pairs of spins couple more strongly.", "The magnetic order is undecided, since the lowest states are too close to rank with confidence. One of them has a net moment of 2.0 μB per formula unit, and the values are for another. Spins are opposed in all of the Ce–Ce pairs at 4.88 Å and in all at 5.80 Å. The pairs that Br bridges at over 140° are Ce–Br–Ce at 5.80 Å (170°) and 5.88 Å (180°), all opposed.", "This is the lowest state found from 13 collinear starts. The list's distances and energies, per Ce, are from rougher runs with fewer k-points, on the structure relaxed from parallel spins. With the full k-points, and relaxed only where that promised a gain, this state lies 0.4 meV per Ce below parallel spins. Relaxing this order promised next to no gain, so its structure is the one to which the parallel start relaxed. The gap depends on the order: in r²SCAN+U and on the same k-points, another state, with a net moment of 2.0 μB per formula unit, has a gap that is 0.14 eV narrower. The list leaves out further states, from −0.3 up."]}}